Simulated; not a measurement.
{"formula": "BaAl(BO3)F2", "space_group": "P-62c", "property": "doping limits", "method": {"name": "r²SCAN supercells of the charged native defects, at one k-point, corrected for their size, and set against HSE06's band edges", "program": "VASP 6.6.1, with our DFT code for the band edges and the permittivity, and pydefect 0.10.1 for the correction", "known_error": "Where two crystals' limits differed by 0.75 eV or more, the one with the lower value had reached the higher measured carrier density in 26 of 26 p-type pairs, mostly against three oxides, and 36 of 47 n-type ones, and in wide gaps the limits can be too hopeful by 0.7 eV or more."}, "notes": ["A limit is the Fermi level at which the first of these native defects costs nothing, and says nothing of whether a dopant dissolves or is shallow. The growth may be as rich in F as the element is at 0 K, and isn't limited by the hot gas.", "The remaining notes are on the crystal's structure and ground state.", "The gap in r²SCAN is typically 20 to 30% too narrow, by our tests."], "caution": "Some of these results are doubtful; see the notes after them.", "structure": {"cell": {"a": 4.887, "c": 9.372}, "sites": [["Ba", "2a", 0, 0, 0], ["Al", "2c", "1/3", "2/3", 0.25], ["B", "2d", "2/3", "1/3", 0.25], ["O", "6h", 0.3829, 0.0555, 0.25], ["F", "4f", "1/3", "2/3", 0.0538]], "relaxed_in": "r²SCAN", "starting_structure": "a calculated one from the Materials Project"}, "values": {"host_band_gap_eV": 8.3, "p_type_limit_above_valence_band_eV": 2.17, "n_type_limit_below_conduction_band_eV": 1.91, "growth_for_these_limits": "the best for each doping", "are_only_lower_bounds": true}, "ground_state": {"method": "r²SCAN", "program": "our DFT code", "energy_above_hull_meV_per_atom": 0, "magnetic_order": "none"}, "notes_on_the_results": {"notes": ["The limits are from vacancies of Ba, Al, B, O and F; the vacancy of a whole BO₃ ion; interstitial Ba, Al, B, O and F; the antisites F on O, F on Ba, F on Al, F on B, O on Ba, O on Al, O on B, Ba on F, Ba on O, Al on F, Al on O, Al on Ba, B on F, B on O and O on F. Net charges are in brackets, with any spin. With its electrons paired, each is taken at its usual charges, or, if it has none, at growing charges of both signs, up to one that is too great for it, and beyond 4 only as far as its ions' full charges lead. Unpaired electrons are tried where one of those states has a level for them. A listed state needn't be the defect's stable one anywhere in the gap, and at a high charge may include carriers that the host traps beside it. No molecular ion was calculated as an interstitial. The supercell has 64 atoms, and its images lie 9.8 Å apart. There, at one mean-value k-point, away from Γ, VASP relaxed 177 defect structures with PBEsol, and then, with r²SCAN, each defect's best at each charge that it held. A relaxation stops, often at its first step in the second functional, once it is predicted to gain under 4 meV more in the first or 8 meV in the second, and that gain is counted. One that runs out of steps may have up to 50 meV left. The size correction (after Kumagai and Oba) uses a static permittivity of 8.7 to 9.3 by axis.", "Aligned by the mean electrostatic potential, HSE06's valence-band top lies 0.91 eV below r²SCAN's, and its conduction-band bottom 0.21 eV above r²SCAN's, whose gap is 7.18 eV with the supercell's settings. The chemical potentials are bounded by the crystal's competing phases, calculated in our DFT code with r²SCAN at 0 K, and by O₂ at 1000 K and 1 bar, with free energies from CODATA and the NIST-JANAF tables. Any lower form of its own formula is ignored.", "p-type limit: 2.17 eV, counted from the valence-band top into the gap. With the Fermi level there, the F vacancy (+) costs nothing. This is in the growth that favours p-type doping most, with chemical potentials, counted from the elements at 0 K, of −6.61 eV for Ba, −6.79 eV for Al, −4.84 eV for B, −1.10 eV for O and −3.03 eV for F, in equilibrium with O₂ gas at 1000 K and 1 bar, solid Al₆(BO₃)₅F₃ from the Materials Project, solid Ba₃Al₂F₁₂ from the Materials Project and solid BaB₄O₇ from the Materials Project.", "In that growth, with the Fermi level at the valence-band top, the formation energies, in the order in which the donors would pin it, are −2.17 eV for the F vacancy (+), −5.02 eV for the BO₃ vacancy (3+), −1.54 eV for F on O (+), −2.45 eV for the O vacancy (2+), −4.53 eV for Al on F (4+), −3.06 eV for interstitial B (3+), −3.22 eV for B on F (4+), −1.66 eV for interstitial Al (3+), −1.64 eV for Ba on F (3+), −1.33 eV for Al on O (5+), −0.02 eV for B on O (5+), 0.59 eV for Al on F (3+, spin 1/2), 0.74 eV for the BO₃ vacancy (2+, spin 1/2), 1.86 eV for Al on O (4+, spin 1/2), 1.88 eV for B on O (4+, spin 1/2), 1.63 eV for B on F (3+, spin 1/2), 1.10 eV for Al on Ba (2+, spin 1/2), 0.92 eV for Al on Ba (+), 1.87 eV for interstitial Ba (2+), 3.01 eV for B on O (3+), 3.24 eV for Al on O (3+), 2.77 eV for interstitial Al (2+, spin 1/2), 3.06 eV for B on F (2+), 1.73 eV for the O vacancy (+, spin 1/2), 3.79 eV for Al on F (2+), 6.39 eV for F on B (3+, spin 1/2), 4.41 eV for Ba on F (2+, spin 1/2), 2.95 eV for interstitial F (+, spin 1), 6.59 eV for B on O (2+, spin 1/2), 6.81 eV for F on B (2+), 8.09 eV for Al on O (2+, spin 1/2), 4.57 eV for O on B (+), 6.47 eV for O on Al (+, spin 1), 6.75 eV for F on B (+, spin 1/2), 7.71 eV for interstitial Ba (+, spin 1/2), 7.77 eV for B on F (+, spin 1/2), 9.54 eV for B on O (+), 9.60 eV for Al on F (+, spin 1/2), 10.71 eV for Ba on F (+) and 12.77 eV for Al on O (+). Where a defect costs more at a greater charge, by these energies it never takes that charge with the Fermi level in the gap. For a lower form of F on B (2+), Ba on O (2+), Ba on O (4+), a lower form of B on F (4+) and a lower form of B on O (5+) there is only a rough estimate from PBEsol, by which each would pin the Fermi level later. Around the F vacancy (+), its nearest Al (at first 1.84 Å away) moves about 0.2 Å outwards.", "n-type limit: 1.91 eV, counted from the conduction-band bottom into the gap. With the Fermi level there, the Ba vacancy (2−) and O on F (−) cost nothing. This is in the growth that favours n-type doping most, with chemical potentials, counted from the elements at 0 K, of −2.64 eV for Ba, −1.63 eV for Al, −0.15 eV for B, −4.43 eV for O and −4.95 eV for F, in equilibrium with solid BaF₂ from the Materials Project, solid Al₂O₃ from the Materials Project and solid BaB₆ from the Materials Project.", "In that growth, with the Fermi level at the conduction-band bottom, the formation energies, in the order in which the acceptors would pin it, are −3.81 eV for the Ba vacancy (2−), −1.91 eV for O on F (−), −5.36 eV for the Al vacancy (3−), −3.75 eV for F on Ba (3−), −2.93 eV for the B vacancy (3−), −1.78 eV for interstitial O (2−), −0.47 eV for the Al vacancy (2−, spin 1/2), −0.33 eV for F on Al (3−, spin 1/2), −0.32 eV for B on O (3−), −0.10 eV for interstitial F (−), −0.24 eV for B on F (3−, spin 1/2), −0.11 eV for O on Ba (3−, spin 1/2), −0.08 eV for B on F (4−), 0.07 eV for the F vacancy (−), 0.50 eV for B on F (2−, spin 1), 0.68 eV for B on O (2−, spin 1/2), 1.21 eV for O on Al (3−), 1.62 eV for F on B (3−, spin 1/2), 1.10 eV for the B vacancy (2−, spin 1/2), 1.59 eV for F on Ba (2−, spin 1/2), 2.91 eV for O on B (3−), 5.01 eV for Al on F (4−), 4.39 eV for Al on F (3−, spin 1/2), 3.22 eV for O on Ba (2−), 5.82 eV for Al on O (3−), 4.11 eV for F on Al (2−), 2.13 eV for interstitial O (−, spin 1/2), 2.39 eV for B on O (−, spin 1), 4.90 eV for O on Al (2−, spin 1/2), 5.24 eV for Al on F (2−), 5.43 eV for F on B (2−), 2.84 eV for B on F (−, spin 1/2), 5.83 eV for O on B (2−, spin 1/2), 6.48 eV for Al on O (2−, spin 1/2), 3.84 eV for the Ba vacancy (−, spin 1/2), 5.98 eV for Al on F (−, spin 1/2), 12.10 eV for Ba on O (2−), 7.43 eV for F on Ba (−), 7.77 eV for Al on O (−), 8.09 eV for O on Ba (−, spin 1/2), 9.53 eV for F on Al (−, spin 1/2), 9.89 eV for O on Al (−), 10.05 eV for F on B (−, spin 1/2), 10.39 eV for O on B (−) and 10.87 eV for Ba on O (−, spin 1/2). Where a defect costs more at a greater charge, by these energies it never takes that charge with the Fermi level in the gap. For F on Al (4−), F on B (4−), a lower form of O on Ba (2−), O on Ba (4−), O on Al (5−), O on Al (4−), O on B (5−), Ba on F (−), Ba on F (3−), Ba on O (4−), Ba on O (3−) and Al on O (4−) there is only a rough estimate from PBEsol, by which each would pin the Fermi level later. Around the Ba vacancy (2−), its 6 nearest F (at first 2.87 Å away) move about 0.15 Å outwards, and its 6 nearest O (at first 2.93 Å away) move about 0.1 Å outwards.", "HSE06 often falls short in a gap this wide. DD-RSH-CAM, a hybrid whose exact exchange follows the crystal's screening in r²SCAN, puts the band edges 11.0 eV apart, by our DFT code and without spin–orbit coupling. In oxides that is often 0.5 eV or more too wide. With its edges in place of HSE06's, the same defects would give a p-type limit of 4.06 eV and an n-type limit of 2.66 eV. That can't be trusted across so large a difference, but the limits from HSE06 are probably too hopeful.", "F on Ba (+), F on Al (2+), F on Al (+), F on B (4+), O on Ba (2+), O on Ba (+), O on Al (3+), O on Al (2+), O on B (3+) and O on B (2+) are left out, since each doesn't hold that charge here, and takes electrons from the valence band or from distant atoms. Whether a defect holds a charge was tested only in PBEsol or r²SCAN, so a state that is left out might be held with the Fermi level between r²SCAN's band edge and HSE06's. One of the runs for F on B (4+) gave no usable energy, so a cheaper form may have been missed. A hole or an electron in a wide orbital that is made of a band's own states is taken to move with that band's edge from r²SCAN to HSE06. The formation energies above include that change, which is 0.91 eV for Al on Ba (2+, spin 1/2) and 0.91 eV for the Ba vacancy (−, spin 1/2)."]}, "run_times": {"this_property": ["Our DFT code, r²SCAN single point (16 atoms, 75 k-points): 14 s on 4 vCPUs (Intel Xeon).", "Our DFT code, HSE06 single point with band energies (16 atoms, 32 k-points, bands at 2 k-points): 30 s on 16 vCPUs (Intel Xeon).", "Our DFT code, r²SCAN single point with band energies (16 atoms, 108 k-points, bands at 4 k-points): 19 s on 4 vCPUs (Intel Xeon).", "Our DFT code, r²SCAN DFPT Γ-point phonons, permittivity and Born charges with their ground state (16 atoms, 75 k-points, further k-points of its own for the field's response): 27 s on 16 vCPUs (AMD EPYC).", "pydefect, finite-size charge corrections, 266 runs: 1 to 3 s each on 4 vCPUs, summing to 8.2 min.", "Our DFT code, r²SCAN DFPT permittivity and Born charges with their ground state (16 atoms, 75 k-points, further k-points of its own for the field's response): 10 s on 16 vCPUs (AMD EPYC).", "Our DFT code, RPA@r²SCAN dielectric matrix at one q-point with its ground state (16 atoms, 4 k-points, 808 empty bands, 150 eV screening cutoff): 11 s on 16 vCPUs (Intel Xeon).", "Our DFT code, DD-RSH-CAM single point (16 atoms, 32 k-points): 25 s on 16 vCPUs (Intel Xeon).", "Our DFT code, DD-RSH-CAM's screened stand-in single point with band energies (16 atoms, 32 k-points, bands at 2 k-points): 33 s on 16 vCPUs (Intel Xeon).", "Its runs, timed or not, include those on the perfect crystal, and any on an element, but not those behind its hull of competing phases."]}}